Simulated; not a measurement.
{"material": "amorphous Sn₅₈Ga₃₅In₇ oxide", "nominal_atomic_percent": {"Ga": 12.54, "In": 2.51, "O": 64.16, "Sn": 20.79}, "how_its_cells_were_made": "The learned potential PET-MAD-S 1.6 cooled 6 melts of about 100 atoms (starting temperature 3400 to 3800 K) at 75 to 83 K/ps, with its pressure corrected to DFT's, to 45% of their starting temperature, and then to 300 K in a few ps. VASP, in r²SCAN+rVV10 without spin, then relaxed each glass's atoms and volume at 0 K. Springs kept the hot anions from pairing. So fast a quench leaves more disorder than a real glass has, and the composition may really crystallise or unmix.", "cell": "Number 6 of 6. One cell's values scatter about the glass's.", "atoms_in_the_cell": {"Ga": 12, "In": 2, "O": 63, "Sn": 21}, "structure": {"method": "A learned potential's quench, last relaxed in r²SCAN+rVV10 by our DFT code.", "cubic_cell_side_angstrom": 10.746, "positions_angstrom": {"Ga": [[10.13, 0.81, 7.21], [1.82, 9.93, 8.65], [0.51, 10.22, 1.84], [1.83, 7.22, 7.04], [3.46, 0.12, 0.65], [8.65, 1.09, 1.42], [9.02, 9.32, 3.86], [10.68, 3.53, 2.12], [6.67, 7.43, 3.7], [3.81, 6.08, 4.44], [1.11, 9.56, 5.17], [7.29, 9.25, 6.58]], "In": [[3.23, 4.2, 1.55], [9.33, 6.86, 5.78]], "O": [[9.05, 9.63, 9.99], [8.82, 4.92, 6.41], [7.45, 6.13, 4.68], [4.48, 1.51, 0.03], [1.22, 8.31, 9.48], [8.25, 0.03, 7.46], [5.79, 6.57, 9.88], [3.95, 8.41, 9.83], [0.43, 4.62, 9.31], [3.06, 10.0, 4.66], [1.61, 8.09, 3.63], [6.17, 10.65, 5.87], [10.29, 2.02, 8.7], [3.49, 10.66, 8.18], [10.67, 8.61, 1.31], [0.93, 0.66, 6.02], [6.04, 4.02, 0.06], [3.09, 5.1, 10.45], [1.9, 0.27, 10.24], [9.85, 5.2, 2.03], [4.36, 3.84, 8.33], [3.54, 7.3, 1.46], [2.92, 6.45, 8.35], [3.36, 1.52, 3.39], [7.47, 1.18, 10.73], [1.57, 2.94, 1.26], [6.51, 2.74, 5.05], [0.05, 10.09, 8.11], [2.26, 2.51, 9.03], [0.07, 6.93, 7.43], [10.73, 6.01, 4.43], [9.08, 7.67, 2.94], [6.8, 7.39, 1.87], [9.86, 3.18, 0.48], [7.45, 8.79, 4.73], [10.11, 8.91, 5.26], [6.88, 3.46, 7.51], [4.56, 8.23, 6.47], [7.59, 2.22, 2.37], [9.08, 2.21, 6.47], [8.53, 10.15, 2.28], [4.75, 7.53, 3.83], [6.26, 9.15, 8.19], [4.29, 1.58, 6.36], [4.93, 4.73, 5.0], [0.97, 6.22, 0.83], [2.3, 10.17, 1.86], [8.45, 7.99, 7.33], [0.4, 0.01, 3.62], [6.06, 1.17, 8.46], [2.57, 5.19, 3.29], [0.89, 4.19, 6.93], [8.5, 4.63, 9.24], [10.43, 0.87, 1.0], [9.17, 7.07, 10.32], [0.32, 3.09, 3.85], [6.79, 9.19, 0.11], [4.9, 3.36, 2.46], [4.71, 9.72, 1.66], [2.01, 9.0, 6.78], [6.09, 5.94, 7.41], [2.59, 3.14, 5.24], [2.51, 6.12, 5.74]], "Sn": [[5.05, 7.52, 8.24], [1.29, 4.63, 4.98], [4.15, 1.83, 8.52], [7.05, 1.61, 6.67], [2.38, 4.46, 8.57], [7.27, 10.47, 9.37], [6.81, 4.7, 5.87], [4.21, 10.21, 6.31], [9.95, 8.3, 8.72], [5.32, 7.98, 0.63], [1.6, 1.54, 4.34], [6.1, 2.39, 1.09], [2.44, 7.05, 10.47], [0.23, 6.94, 2.61], [4.5, 2.76, 4.52], [6.38, 4.72, 9.04], [8.56, 8.48, 0.99], [9.76, 3.82, 7.77], [3.37, 8.85, 2.97], [0.71, 2.01, 10.35], [9.85, 5.21, 10.71]]}}, "density": {"method": "The volume that VASP's r²SCAN+rVV10 gave after the learned potential's quench.", "known_error": "It was 4% from the measured density (root mean square) in 45 oxide glasses and dense films.", "g_per_cm3": 6.11}, "thermal_conductivity": {"method": "Calculated by the harmonic theory of Allen and Feldman, in r²SCAN+rVV10 without spin, by our plane-wave PAW DFT code. That relaxed the cell's atoms again at its volume, to 0.003 eV/Å, and found its force constants by perturbation theory, at 500 eV and Γ. They were interpolated to 4×4×4 wavevectors, with the long-ranged forces of the Born charges. A mode's diffusivity sums its couplings to the others by the heat flux, and we gave that sum's delta function a Gaussian's standard deviation of 1.1 meV, which is four spacings of the lower half of the modes. The modes have Bose–Einstein statistics, and the structure is frozen at every temperature. Anharmonicity, the long free paths of sound waves, any electrons' heat and a film's interfaces are left out.", "known_error": "It usually reads low, and it failed its check on films. For about 55 bulk oxide glasses at room temperature, it gave a median 0.8 of the measured value, and 0.65 to 1.1 for eight in ten. About a quarter of those were measured as diffusivities, which we multiplied by our own heat capacities. For 19 oxide and nitride films the median was 0.8 too, but that range was 0.5 to 1.6, and it predicted the changes between one laboratory's films no better than assuming none. In–Zn and In–Ga–Zn oxides read 0.45 to 0.75, and no oxide of Hf or Zr could be checked. Other temperatures are nearly unchecked, and the cold values can be much lower still, as Si₃N₄'s was at 100 K.", "at_300_k_w_per_m_k": 0.791, "along_x_y_and_z_at_300_k_w_per_m_k": [0.788, 0.772, 0.813], "by_temperature_w_per_m_k": {"100 K": 0.42, "150 K": 0.566, "200 K": 0.668, "250 K": 0.74, "300 K": 0.791, "400 K": 0.854, "500 K": 0.888, "600 K": 0.908}}, "dielectric_response": {"method": "Perturbation theory in r²SCAN+rVV10 by our DFT code, on a shifted 2×2×2 mesh, with the ions' part from the harmonic modes at Γ. One soft mode can dominate that part in a cell.", "known_error": "These weren't themselves checked against measurements. In 356 oxide cells both constants were a median 2% above those of a method in VASP, whose static constant erred by about 25% against measured oxides. That one was 1.6 to 1.8 times too high for five of nine films with much La or Zr, and only 0.4 to 0.6 of the four highest measured constants, those of Nb₂O₅, SrTa₂O₆, LaLuO₃ and a bismuth borate.", "electronic_dielectric_constant": 4.07, "static_dielectric_constant": 12.6, "mean_born_charges_e": {"Ga": 2.99, "In": 3.35, "O": -2.02, "Sn": 4.04}}, "run_times": ["r²SCAN+rVV10 relaxation, perturbation theory with a field and Allen–Feldman sums in our DFT code (98 atoms): 656 s on 16 vCPUs (AMD EPYC)."]}